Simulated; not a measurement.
{"formula": "Nb2Ir2GaSb", "space_group": "I-42d", "property": "point defect", "of": {"defect": "Te on Sb's site"}, "method": {"name": "r²SCAN supercell at one k-point, searched from several starting structures in PBEsol, corrected for its size, and set against HSE06's band edges", "program": "VASP 6.6.1, with our DFT code for the band edges and the permittivity, and pydefect 0.10.1 for the correction"}, "notes": ["Only the nearest neighbours are listed, so longer bonds may be left out.", "The remaining notes are on the crystal's structure and ground state.", "In an intermetallic compound, boride, carbide or silicide of a transition metal, the gap in r²SCAN can be too wide as well as too narrow."], "caution": "Some of these results are doubtful; see the notes after them.", "structure": {"cell": {"a": 6.107, "c": 12.198}, "sites": [["Nb", "8c", 0, 0, 0.2445], ["Ir", "8d", 0.2458, 0.25, 0.125], ["Ga", "4a", 0, 0, 0], ["Sb", "4b", 0, 0, 0.5]], "relaxed_in": "r²SCAN", "starting_structure": "a calculated one from the Open Quantum Materials Database"}, "values": {"host_band_gap_eV": 0.97, "stable_charges": [1, 0], "further_charges_may_be_stable": true, "transition_levels": [{"charges": "+1/0", "above_valence_band_eV": 0.97, "below_conduction_band_eV": 0.01, "kind": "shallow donor"}], "formation_energy_with_fermi_level_at_valence_band_top_eV": {"+1": -0.38, "0": 0.59}, "formation_energy_with_fermi_level_in_mid_gap_eV": 0.11, "growth_for_these_energies": {"favours_the_defect": "most", "chemical_potentials_from_elements_at_0_K_eV": {"Te": -0.52, "Sb": -0.89}, "in_equilibrium_with": ["solid NbIrGa from OQMD", "solid NbIr₃ from the Materials Project", "solid GaNb₄Te₄ (structure by analogy)", "solid GaNb₂Te₄ (structure by analogy)"]}}, "ground_state": {"method": "r²SCAN", "program": "our DFT code", "energy_above_hull_meV_per_atom": 0, "magnetic_order": "none"}, "notes_on_the_results": {"notes": ["Charges from +1 to −1 were calculated, in a supercell of 60 atoms whose images lie 11.4 Å apart. There, at one mean-value k-point, away from Γ, VASP relaxed ten defect structures with PBEsol, and then, with r²SCAN, the best at each charge that the defect held. A relaxation stops, often at its first step in the second functional, once it is predicted to gain under 4 meV more in the first or 8 meV in the second, and that gain is counted. One that runs out of steps may have up to 50 meV left. The size correction (after Kumagai and Oba) uses a static permittivity of 28, from our DFT code's perturbation theory with r²SCAN. That functional gives this crystal a direct gap of only 0.55 eV, so the permittivity is a rough one, from a coarse k-mesh that avoids the points of high symmetry.", "Aligned by the mean electrostatic potential, HSE06's valence-band top lies 0.26 eV below r²SCAN's, and its conduction-band bottom 0.17 eV above r²SCAN's, whose gap is 0.54 eV with the supercell's settings. These values leave out spin–orbit coupling, which narrows the ground state's gap by 0.02 eV. Unless it is said below, a deep level stays put while those edges move, so its depth changes by that edge's shift.", "The level (+1/0) is shallow: no deeper state of its electron was found by a search that began in PBEsol, and a hydrogen-like model with a calculated band mass of 0.29 free-electron masses binds it by under 0.01 eV.", "At a charge of +1, it has 4 Ir at 2.65 Å and 6 Nb at 3.07 to 3.13 Å, where Sb had 4 Ir at 2.66 Å and 6 Nb at 3.05 to 3.12 Å.", "This method can miss carriers that trap themselves on low-spin Co in its oxides, so it may miss one on Ir here, and a shallow level may in truth be deep. At a charge of −1 the extra electrons spread widely from each of the search's usual starting structures that settled in PBEsol, whose conduction band lies too low. So four distorted starting structures were relaxed again at a k-point where that band lies 0.35 eV higher. None gave a settled structure with those electrons localised in the gap. A DX centre isn't ruled out.", "With the Fermi level less than 0.38 eV above the valence-band top its energy is below zero, so it would form until it had pushed the Fermi level back."], "on_the_method": {"known_error": "Twenty donors' levels were 0.15 eV from measured ones on average, but the seven deeper than 0.1 eV were 0.4 off and the worst 1.4; formation energies were 0.5 eV off for Schottky and Frenkel pairs, nearly all in halides, and a like calculation of neutral oxygen vacancies was 0.8 eV off."}}, "run_times": {"this_property": ["Our DFT code, r²SCAN single point (12 atoms, 36 k-points): 15 s on 4 vCPUs (Intel Xeon).", "Our DFT code, HSE06 single point with band energies (12 atoms, 75 k-points, bands at 4 k-points): 89 s on 16 vCPUs (AMD EPYC).", "Our DFT code, r²SCAN single point with band energies (12 atoms, 75 k-points, bands at 4 k-points): 15 s on 4 vCPUs (Intel Xeon).", "Our DFT code, r²SCAN DFPT permittivity and Born charges with their ground state (12 atoms, 32 k-points): 17 min on 4 vCPUs (Intel Xeon).", "Our DFT code, r²SCAN DFPT Γ-point phonons with their ground state (12 atoms, 32 k-points): 15 min on 16 vCPUs (Intel Xeon).", "pydefect, finite-size charge corrections, 9 runs: 2 s each on 4 vCPUs (AMD EPYC), summing to 18 s.", "Its runs, timed or not, include those on the perfect crystal, and any on an element, but not those behind its hull of competing phases."]}}